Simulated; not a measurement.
{"formula": "Ag8GeS6", "space_group": "Pna2_1", "property": "the gap in a hybrid that is tuned to an exact condition in this crystal", "method": {"name": "an optimally tuned hybrid, starting from the crystal as relaxed in r²SCAN", "program": "Our DFT code; Quantum ESPRESSO 7.5 and the patched development version 8.0dev_s227 for the tuning; Wannier90 4.0.3", "run_in": "an optimally tuned hybrid with spin–orbit coupling", "in_general": "It is a PBE-based variant of Wing et al.'s hybrid (arXiv:2012.03278). Exact exchange has a share 1/ε∞ at long range. At short range it is tuned until removing an electron from a valence Wannier function costs its level's depth. Elements beyond Ni bring spin–orbit coupling. On 16 simple solids' measured cells, ours missed measured gaps by 0.13 eV on average, 0.4 at worst, allowing for omitted zero-point motion. Quantum ESPRESSO gives the energies, Wannier90 the function, pydefect the images' term and our DFT code the bands. Our own scripts find the share and the function's level and spread, and take spin–orbit coupling and off-mesh edges from a simpler hybrid.", "caveats": ["With r²SCAN's permittivity in place of a hybrid's, this version's gaps lay 0.1 eV under the published method's on average in 16 solids, and 0.3 eV under at most."]}, "notes": ["The crystal as relaxed in r²SCAN was calculated, with no atom moved, in a hybrid based on PBE whose share of exact exchange changes smoothly with the distance between electrons, from one value to another, and is half-way at 1.3 Å. That distance, set by a range parameter of 0.2 per bohr, is held fixed. Quantum ESPRESSO and Wannier90 tuned the share, and our DFT code gave the bands."], "caution": "Some of these results are doubtful; see the notes after them.", "structure": {"cell": {"a": 15.187, "b": 7.489, "c": 10.618}, "sites": [["Ag", "4a", 0.0137, 0.0175, 0], ["Ag", "4a", 0.059, 0.2337, 0.2236], ["Ag", "4a", 0.0683, 0.5725, 0.9048], ["Ag", "4a", 0.0911, 0.6064, 0.5825], ["Ag", "4a", 0.1324, 0.2698, 0.7582], ["Ag", "4a", 0.2234, 0.0057, 0.9714], ["Ag", "4a", 0.2305, 0.8765, 0.5755], ["Ag", "4a", 0.2407, 0.6353, 0.7945], ["Ge", "4a", 0.1234, 0.7317, 0.2372], ["S", "4a", 0.004, 0.7274, 0.1164], ["S", "4a", 0.1139, 0.8259, 0.7549], ["S", "4a", 0.1204, 0.2709, -0.0056], ["S", "4a", 0.1217, 0.4942, 0.3631], ["S", "4a", 0.1276, 0.9727, 0.3612], ["S", "4a", 0.2402, 0.7286, 0.1125]], "relaxed_in": "r²SCAN", "starting_structure": "a measured one from the Crystallography Open Database"}, "values": {"band_gap_by_the_optimally_tuned_hybrid_in_eV": 1.72, "excess_of_the_least_direct_gap_over_the_band_gap_by_the_optimally_tuned_hybrid_in_eV": 0, "tuned_share_of_exact_exchange_at_short_range_in_%": 25.9, "spread_of_the_Wannier_function_that_it's_tuned_on_in_Å²": 2.34}, "notes_on_the_results": {"notes": ["At long range the share is 12.5%, the inverse of the electronic permittivity, which by perturbation theory in r²SCAN is 7.97, the mean of the principal values 7.69, 7.95 and 8.29.", "The share at short range was tuned on a Wannier function of the topmost isolated valence bands (57 per formula unit). Of the functions nearest to S, which make up 65% of the levels near the valence top, it had the highest mean level in a first trial. Its centre is at S, and its spread is 2.34 Å². The functions nearest to Ag make up 34%, and tuning on one of them could move the gap by a few tenths of an eV or more.", "In exact theory, taking an electron out of the highest filled level costs just that level's depth. A solid's bands are too spread out to show whether a hybrid obeys this, so it is asked of the function. In a cell of 120 atoms, with 0.19 eV added for the hole's periodic images, taking the electron out cost 0.02 eV more than the depth at a share of 25%, and 0.06 eV less than the depth at a share of 29%. A straight line through those gives the tuned share, 25.9%. An error of a tenth in the images' term would move that by 1.0 points.", "Band gap in the tuned hybrid, with spin–orbit coupling: 1.72 eV, direct, at Γ. Without the coupling the band gap is 1.73 eV."]}, "run_times": {"this_calculation": ["Our DFT code, r²SCAN DFPT permittivity and Born charges with their ground state (60 atoms, 24 k-points, 90-point k-mesh for the density and further k-points of its own for the field's response): 38 min on 32 vCPUs (Intel Xeon).", "pydefect, image-charge correction: 2 s on 4 vCPUs (AMD EPYC).", "Our DFT code, PBE-based global hybrid single point (60 atoms, 4 k-points): 6.5 min on 32 vCPUs (AMD EPYC).", "Our DFT code, range-separated hybrid single point (60 atoms, 4 k-points): 4.7 min on 32 vCPUs (Intel Xeon).", "Our DFT code, r²SCAN+SOC single point with band energies (60 atoms, 12 k-points, with a search for the band edges over many further k-points): 3.9 min on 16 vCPUs (AMD EPYC).", "Our DFT code, PBE-based global hybrid+SOC single point (60 atoms, 4 k-points): 4.7 h on 32 vCPUs (AMD EPYC)."]}}